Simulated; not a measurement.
{"formula": "Ru2Sb3As", "space_group": "Pm", "property": "Mössbauer parameters", "of": {"nucleus": "99Ru"}, "method": {"name": "r²SCAN", "program": "dft", "known_error": "In our tests its isomer shifts missed 11 measured ones by 0.06 mm/s on average, of a range of 1.9."}, "notes": ["The parameters are for atoms at rest. Velocities are for the γ ray of 89.4 keV. The coupling is eQVzz, for the excited level's tabulated quadrupole moment Q of +231 mb (Stone, IAEA, INDC(NDS)-0833, 2021). A site's number counts its element's sites in the structure's order.", "The isomer shift is against Ru metal, from the density at the nucleus by a straight line that is fitted to the measured shifts of 11 sites. Four of those are complex ions, which we calculated in salts of our own choice. We haven't compared this nucleus's calculated couplings with measured ones.", "Spin–orbit coupling is left out, which can move the gradients at and beside Sb. In our tests it moved some heavy elements' by next to nothing, and Bi's in Bi₂Se₃ by over half.", "Where the asymmetry is near 1, the signs and Vzz's axis say little."], "caution": "The crystal's structure or ground state is in some doubt; see the notes after the results.", "values": {"sites": {"Ru1": {"isomer_shift_mm_per_s": -0.52, "quadrupole_coupling_mm_per_s": -1.27, "Vzz_1e21_V_per_m2": -16.4, "asymmetry": 0.97, "Vzz_axis": "towards a neighbouring Sb"}, "Ru2": {"isomer_shift_mm_per_s": -0.53, "quadrupole_coupling_mm_per_s": 0.99, "Vzz_1e21_V_per_m2": 12.8, "asymmetry": 0.6, "Vzz_axis": "along b"}}, "mean_isomer_shift_mm_per_s": -0.53}, "structure": {"cell": {"a": 5.848, "b": 3.167, "c": 6.598, "beta": 91.24}, "sites": [["Ru", "1a", 0, 0, 0], ["Ru", "1b", 0.4784, 0.5, 0.4829], ["Sb", "1a", 0.1669, 0, 0.6357], ["Sb", "1a", 0.8023, 0, 0.3508], ["Sb", "1b", 0.6572, 0.5, 0.8593], ["As", "1b", 0.2995, 0.5, 0.1331]], "relaxed_in": "r²SCAN", "starting_structure": "a calculated one from the Open Quantum Materials Database"}, "ground_state": {"method": "r²SCAN", "program": "dft", "energy_above_hull_meV_per_atom": 37, "magnetic_order": "none"}, "notes_on_the_results": {"notes": ["By Löwdin's projections, Ru1's d orbitals hold 7.50 electrons, and dxy + dx²−y² − (dxz + dyz)/2 − dz² is −0.36, with z along the axis of Vzz; Ru2's d orbitals hold 7.55 electrons, and dxy + dx²−y² − (dxz + dyz)/2 − dz² is +0.20, with z along the axis of Vzz. These counts move charge from anions to cations, so they compare only between sites with like neighbours, and to about 0.03 electron. A positive imbalance makes Vzz more positive, but uneven p orbitals, which aren't counted, often outweigh it.", "The remaining notes are on the crystal's structure and ground state.", "In r²SCAN, a gap as narrow as this crystal's is often half the real one, or less."]}, "run_times": {"this_property": ["r²SCAN single point with electric field gradients (6 atoms, 320 k-points): 18 s on 4 vCPUs (AMD EPYC).", "r²SCAN single point (6 atoms, 320 k-points): 28 s on 4 vCPUs (AMD EPYC).", "Together these used 3.1 vCPU-minutes."]}}